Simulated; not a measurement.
{"formula": "SrNiPtGa2", "space_group": "P4/nmm", "property": "electric field gradients and quadrupole couplings", "method": {"name": "r²SCAN", "program": "our DFT code", "known_error": "These runs use's own PAW data, which differ from the ground state's."}, "notes": ["The gradients are for atoms at rest. Vzz is the tensor's principal value of largest size. A coupling is the size of eQVzz/h, for the isotope's tabulated quadrupole moment Q (Stone, IAEA, INDC(NDS)-0833, 2021). A site's number counts its element's sites in the structure's order.", "Spin–orbit coupling is left out, which can move the gradients at and beside Pt. In our tests it moved some heavy elements' by next to nothing, and Bi's in Bi₂Se₃ by over half.", "We haven't compared a gradient at Pt with measurement, so the known error doesn't cover it."], "caution": "Some of these results are doubtful; see the notes after them.", "values": {"sites": {"Sr": {"Vzz_1e21_V_per_m2": 2.24, "asymmetry": 0.0, "isotope": "87Sr", "quadrupole_coupling_size_MHz": 16.5, "highest_NQR_line_MHz": 2.76}, "Ni": {"Vzz_1e21_V_per_m2": 1.57, "asymmetry": 0.0, "isotope": "61Ni", "quadrupole_coupling_size_MHz": 6.16, "highest_NQR_line_MHz": 3.08}, "Pt": {"Vzz_1e21_V_per_m2": -8.85, "asymmetry": 0.0, "Vzz_axis": "along c (towards a neighbouring Ga)"}, "Ga1": {"Vzz_1e21_V_per_m2": -1.7, "asymmetry": 0.0, "isotope": "69Ga", "quadrupole_coupling_size_MHz": 7.02, "highest_NQR_line_MHz": 3.51}, "Ga2": {"Vzz_1e21_V_per_m2": -0.89, "asymmetry": 0.0, "isotope": "69Ga", "quadrupole_coupling_size_MHz": 3.68, "highest_NQR_line_MHz": 1.84}}}, "structure": {"origin_choice": 2, "cell": {"a": 4.321, "c": 10.042}, "sites": [["Sr", "2c", 0.25, 0.25, 0.2388], ["Ni", "2a", 0.75, 0.25, 0], ["Pt", "2c", 0.25, 0.25, 0.6361], ["Ga", "2b", 0.75, 0.25, 0.5], ["Ga", "2c", 0.25, 0.25, 0.894]], "relaxed_in": "r²SCAN", "starting_structure": "a calculated one from the Open Quantum Materials Database"}, "ground_state": {"method": "r²SCAN", "program": "our DFT code", "energy_above_hull_meV_per_atom": 28, "magnetic_order": "none"}, "notes_on_the_results": {"notes": ["By Löwdin's projections in our DFT code, Pt's d orbitals hold 9.03 electrons, and dxy + dx²−y² − (dxz + dyz)/2 − dz² is +0.01, with z along the axis of Vzz. These counts move charge from anions to cations, so they compare only between sites with like neighbours, and to about 0.03 electron. A positive imbalance makes Vzz more positive, but uneven p orbitals, which aren't counted, often outweigh it.", "The gradient at Pt is what is left of large parts that cancel.", "The gradient at Ni is less sure than the known error says. In our repeats of gradients over 0.3 × 10²¹ V/m² that passed our other checks, our DFT code's and VASP's sizes differed by over a quarter at 17 of 48 sites of Ni, against 4% of the sites of most other elements.", "At Sr, Ni, Ga1 and Ga2, a coarser mesh of k-points may change the gradient by up to a quarter, or by 0.04 × 10²¹ V/m² where it is small."]}, "run_times": {"this_property": ["Our DFT code, r²SCAN single point with electric field gradients (10 atoms, 2,250 k-points): 2.3 min on 4 vCPUs (Intel Xeon).", "Our DFT code, r²SCAN single point with electric field gradients on a coarser k-mesh as a check (10 atoms, 968 k-points): 60 s on 4 vCPUs (Intel Xeon).", "Our DFT code, r²SCAN single point (10 atoms, 486 k-points): 26 s on 4 vCPUs (AMD EPYC).", "Together these used 15 vCPU-minutes."]}}